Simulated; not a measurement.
{"formula": "YSc2Sb", "space_group": "Cmcm", "property": "relaxed structure and formation energy", "method": {"name": "r²SCAN+rVV10", "program": "dft", "known_error": "On compounds with a large volume per atom in our tests, it missed measured formation enthalpies by 0.06 eV per atom and volumes by 1.7% on average. Its competing phases and elements may have used one too. Put on one zero, their energies agreed within 0.13 meV per atom in nine of ten, but about one magnetic run in fifty ended in another state."}, "notes": ["A learned potential took the relaxation's first steps, and DFT finished it. No distortion of lower symmetry was looked for, except any that an order of spins or orbitals brings, so the crystal may be unstable against one.", "The values with spin–orbit coupling rest on a further run, with no atom moved and the spins started along c. All the others leave it out.", "The hull is built from a list of measured and predicted phases of these elements, in the same method. Most of those were relaxed by a learned potential and then loosely by DFT, which in a few left the potential's cell as it was.", "In our tests the cohesive energies of 22 transition metals missed by 0.4 eV per atom on average, and a compound carries its elements' errors in proportion.", "The states at the Fermi level are averaged over about 0.1 eV.", "A label such as Sc1 counts that element's sites, in the structure's order.", "The formation energy is relative to hcp Y (ferromagnetic in r²SCAN+rVV10, unlike the real metal; the moments lower that metal by about 40 meV per Y atom), hcp Sc (ferromagnetic in r²SCAN+rVV10, unlike the real metal; the moments lower that metal by about 40 meV per Sc atom) and rhombohedral Sb.", "Our list of phases has no other structure of this formula, so none was compared.", "r²SCAN+rVV10 can give a metal moments that are too large, or that the real one lacks, and can choose the wrong order."], "structure": {"cell": {"a": 4.312, "b": 21.345, "c": 4.407}, "sites": [["Y", "4c", 0, 0.1934, 0.25], ["Sc", "4c", 0, 0.5577, 0.25], ["Sc", "4c", 0, 0.9445, 0.25], ["Sb", "4c", 0, 0.3406, 0.25]], "relaxed_in": "r²SCAN+rVV10", "before_relaxation": {"source": "a calculated one from the Alexandria database", "space_group": "Cmcm", "cell": {"a": 4.372, "b": 21.436, "c": 4.37}, "sites": [["Y", "4c", 0, 0.193, 0.25], ["Sc", "4c", 0, 0.5582, 0.25], ["Sc", "4c", 0, 0.9434, 0.25], ["Sb", "4c", 0, 0.3402, 0.25]]}}, "values": {"formation_energy_eV_per_atom": -0.757, "energy_above_hull_meV_per_atom": 16, "cohesive_energy_eV_per_atom": 4.65, "band_gap_eV": 0.0, "states_at_fermi_level_per_eV_per_atom": 0.56, "unenhanced_sommerfeld_coefficient_mJ_per_K2_per_mol_of_atoms": 1.33, "density_g_per_cm3": 4.92, "volume_Å3_per_atom": 25.35, "magnetic_order": "antiferromagnetic", "kind_of_order_is_decided_in_this_method": true, "net_moment_μB_per_formula_unit": 0.0, "formation_energy_with_spin_orbit_eV_per_atom": -0.756, "band_gap_with_spin_orbit_eV": 0.0, "states_at_fermi_level_with_spin_orbit_per_eV_per_atom": 0.57, "dimensions_of_bonding": 3, "is_polar": false, "nearest_neighbours_Å": {"Sc–Sc": 3.08, "Sc–Sb": 3.09, "Y–Sb": 3.14}, "neighbours": {"Y": "5 Sb (1 at 3.14 and 4 at 3.17 Å), 4 Sc (2 at 3.61 and 2 at 3.68 Å) and 4 Y at 3.92 Å", "Sc1": "8 Sc (4 at 3.08, 2 at 3.24 and 2 at 3.31 Å), 2 Sb at 3.09 Å and 2 Y at 3.61 Å [cuboctahedron]", "Sc2": "8 Sc (4 at 3.08 and 4 at 3.24 Å), 2 Sb at 3.09 Å and 2 Y at 3.68 Å [cuboctahedron]", "Sb": "4 Sc at 3.09 Å and 5 Y (1 at 3.14 and 4 at 3.17 Å)"}, "lowest_mixture_of_other_formulas": [{"formula": "YScSb", "space_group": "P4/nmm", "share_of_atoms": 0.75, "formation_energy_eV_per_atom": -1.03, "structure_is_by_analogy": true}, {"formula": "Sc", "share_of_atoms": 0.25}], "energy_above_that_mixture_meV_per_atom": 16}, "notes_on_the_results": {"notes": ["The relaxed crystal is itself among the listed phases, one from Alexandria."]}, "run_times": {"relaxation_and_ground_state": ["The learned potential PET-MAD, first guess at the structure, which DFT may not use (8 atoms): 11 s on 4 vCPUs (AMD EPYC).", "r²SCAN+rVV10 single point, 2 runs (8 atoms): 14 s (270 k-points, light settings) and 16 s (60 k-points, spin-polarised) on 4 vCPUs (AMD EPYC).", "r²SCAN+rVV10 single point, 31 runs (spin-polarised): from 14 s (8 atoms, 270 k-points, light settings) to 51 s (16 atoms, 120 k-points, light settings) on 16 vCPUs (AMD EPYC), summing to 13 min.", "r²SCAN+rVV10 relaxation, 2 runs (spin-polarised): 32 s (16 atoms, 100 k-points, 4 steps) and 35 s (8 atoms, 243 k-points, 5 steps) on 16 vCPUs (AMD EPYC).", "r²SCAN+rVV10 single point, 4 runs (8 atoms, 270 k-points, spin-polarised, light settings): 80 s to 1.8 min each on 16 vCPUs (AMD EPYC), summing to 6.4 min.", "r²SCAN+rVV10 single point with band energies (16 atoms, 240 k-points, bands at 191 k-points, spin-polarised): 75 s on 16 vCPUs (AMD EPYC).", "r²SCAN+rVV10 single point with density of states (16 atoms, 48 k-points, 384-point k-mesh for the density of states, spin-polarised): 32 s on 16 vCPUs (AMD EPYC).", "r²SCAN+rVV10+SOC single point with density of states (16 atoms, 48 k-points, 384-point k-mesh for the density of states): 9.0 min on 16 vCPUs (AMD EPYC).", "Together these used 8.3 vCPU-hours."]}}